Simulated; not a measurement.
{"formula": "RhIr2Sn4", "space_group": "C2/m", "property": "Mössbauer parameters", "of": {"nucleus": "193Ir"}, "method": {"name": "r²SCAN", "program": "dft", "known_error": "These runs use's own PAW data, which differ from the ground state's."}, "notes": ["Spin–orbit coupling is left out, which can move the gradients at and beside Ir and Sn. In our tests it moved some heavy elements' by next to nothing, and Bi's in Bi₂Se₃ by over half."], "values": {"sites": {"Ir": {"isomer_shift_mm_per_s": -0.42, "quadrupole_splitting_mm_per_s": -1.69, "Vzz_1e21_V_per_m2": -10.1, "asymmetry": 0.73, "Vzz_axis": "at 31° to its shortest bond (to Sn)"}}}, "structure": {"cell": {"a": 12.948, "b": 3.945, "c": 6.324, "beta": 113.27}, "sites": [["Rh", "2a", 0, 0, 0], ["Ir", "4i", 0.2454, 0, 0.3022], ["Sn", "4i", 0.156, 0, 0.8283], ["Sn", "4i", 0.4033, 0, 0.7128]], "relaxed_in": "r²SCAN", "starting_structure": "a calculated one from the Alexandria database"}, "ground_state": {"method": "r²SCAN", "program": "dft", "energy_above_hull_meV_per_atom": 59, "magnetic_order": "none"}, "notes_on_the_results": {"notes": ["The parameters are for atoms at rest. Velocities are for the γ ray of 73 keV. The splitting has the sign of eQVzz, for the ground level's tabulated quadrupole moment Q of +751 mb (Stone, IAEA, INDC(NDS)-0833, 2021).", "By Löwdin's projections in the DFT code, Ir's d orbitals hold 8.23 electrons, and dxy + dx²−y² − (dxz + dyz)/2 − dz² is +0.07, with z along the axis of Vzz. These counts move charge from anions to cations, so they compare only between sites with like neighbours, and to about 0.03 electron. A positive imbalance makes Vzz more positive, but uneven p orbitals, which aren't counted, often outweigh it.", "The isomer shift is against Ir metal, from the density at the nucleus by a straight line that is fitted to the measured shifts of 7 sites. So few sites make the known error itself unsure, and five of them are complex ions, which we calculated in salts of our own choice."]}, "run_times": {"this_property": ["r²SCAN single point with electric field gradients (7 atoms, 3,000 k-points): 48 s on 16 vCPUs (Intel Xeon).", "r²SCAN single point with electric field gradients on a coarser k-mesh as a check (7 atoms, 1,470 k-points): 2.7 min on 4 vCPUs (Intel Xeon).", "r²SCAN single point (7 atoms, 648 k-points): 21 s on 16 vCPUs (Intel Xeon).", "Together these used 29 vCPU-minutes."]}}